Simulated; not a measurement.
{"formula": "VRhSi", "space_group": "Pnma", "property": "altermagnetism and spin splitting", "method": {"name": "r²SCAN", "program": "dft", "known_error": "Its classing of a given order agreed with a second analysis for all 137 antiferromagnets in our tests, so it is as sure as the calculated order and structure."}, "notes": ["The remaining notes are on the crystal's structure and ground state.", "r²SCAN can give a metal moments that are too large, or that the real one lacks, and can choose the wrong order.", "r²SCAN's large moments on V made several metals' volumes over 5% too large in our tests."], "values": {"is_altermagnet": false, "largest_spin_moment_within_a_sphere_μB": 1.74, "best_other_order_less_best_altermagnet_meV_per_magnetic_atom": -9.7}, "structure": {"cell": {"a": 6.027, "b": 3.86, "c": 7.093}, "sites": [["V", "4c", 0.026, 0.25, 0.1862], ["Rh", "4c", 0.1531, 0.25, 0.5604], ["Si", "4c", 0.2613, 0.25, 0.8804]], "relaxed_in": "r²SCAN", "starting_structure": "a calculated one from the Open Quantum Materials Database"}, "ground_state": {"method": "r²SCAN", "program": "dft", "energy_above_hull_meV_per_atom": 0, "magnetic_order": "antiferromagnetic"}, "notes_on_the_results": {"notes": ["In the calculated order, spins are parallel out to 3.15 Å, and opposed in all of the V–V pairs at 3.29 Å and in none at 3.86 Å. The real crystal's pattern can be another.", "It isn't an altermagnet, since an inversion takes one spin's atoms to the other's, which makes the two spins' bands the same at every k-point. Of the orders that were searched, the best altermagnet lies 9.7 meV per V higher. That compares the best order of each sort on the structure and k-points of the search's rougher runs, and so leaves out what each gains by relaxing."]}}